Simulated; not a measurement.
{"formula": "ScHf2Zr4", "space_group": "R-3m", "property": "electric field gradients and quadrupole couplings", "method": {"name": "r²SCAN", "program": "dft", "known_error": "In our tests on 74 crystals, 83 quadrupole couplings of various elements lay typically 10% from the measured ones, and within 25% four times in five, though small ones can be far off."}, "notes": ["The gradients are for atoms at rest. Vzz is the tensor's principal value of largest size. A coupling is the size of eQVzz/h, for the isotope's tabulated quadrupole moment Q (Stone, IAEA, INDC(NDS)-0833, 2021). A site's number counts its element's sites in the structure's order.", "Spin–orbit coupling is left out, which can move the gradients at and beside Hf. In our tests it moved some heavy elements' by next to nothing, and Bi's in Bi₂Se₃ by over half."], "caution": "Some of these results are doubtful; see the notes after them.", "values": {"sites": {"Sc": {"Vzz_1e21_V_per_m2": -0.54, "asymmetry": 0.0, "Vzz_axis": "along c", "isotope": "45Sc", "quadrupole_coupling_size_MHz": 2.87, "highest_NQR_line_MHz": 0.615}, "Hf": {"Vzz_1e21_V_per_m2": 12.5, "asymmetry": 0.0, "isotope": "177Hf", "quadrupole_coupling_size_MHz": 1020, "highest_NQR_line_MHz": 218}, "Zr1": {"Vzz_1e21_V_per_m2": 4.0, "asymmetry": 0.0, "isotope": "91Zr", "quadrupole_coupling_size_MHz": 17.0, "highest_NQR_line_MHz": 5.11}, "Zr2": {"Vzz_1e21_V_per_m2": 4.42, "asymmetry": 0.0, "isotope": "91Zr", "quadrupole_coupling_size_MHz": 18.8, "highest_NQR_line_MHz": 5.65}}}, "structure": {"cell": {"a": 3.232, "c": 54.198}, "sites": [["Sc", "3a", 0, 0, 0], ["Hf", "6c", 0, 0, 0.0958], ["Zr", "6c", 0, 0, 0.1911], ["Zr", "6c", 0, 0, 0.2841]], "relaxed_in": "r²SCAN", "starting_structure": "a calculated one from the Alexandria database"}, "ground_state": {"method": "r²SCAN", "program": "dft", "energy_above_hull_meV_per_atom": 49, "magnetic_order": "none"}, "notes_on_the_results": {"notes": ["At Hf, Zr1 and Zr2, a coarser mesh of k-points may change the gradient by up to a quarter, or by 0.04 × 10²¹ V/m² where it is small."]}, "run_times": {"this_property": ["r²SCAN single point with electric field gradients (7 atoms, 2,704 k-points): 23 s on 16 vCPUs (AMD EPYC).", "r²SCAN single point with electric field gradients (7 atoms, 1,323 k-points): 27 s on 4 vCPUs (AMD EPYC).", "Together these used 7.9 vCPU-minutes."]}}